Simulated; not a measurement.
{"material": "Si₀.₀₃₁₂₅Ge₀.₉₆₈₇₅/Zn₀.₃₁₂₅Cd₀.₆₂₅Mg₀.₀₆₂₅S on GaAs(110)", "family": "junctions between semiconductors of different families", "design": {"substrate": "GaAs", "face": "110", "first": "Si0.03125Ge0.96875", "second": "Zn0.3125Cd0.625Mg0.0625S"}, "junction": "Si₀.₀₃₁₂₅Ge₀.₉₆₈₇₅/Zn₀.₃₁₂₅Cd₀.₆₂₅Mg₀.₀₆₂₅S on GaAs(110)", "substrate": "GaAs", "face": "110", "method": "VASP. Each layer is strained to the substrate's lattice and relaxed in r²SCAN+rVV10. Its band edges are HSE06's, plus the shift that spin–orbit coupling gives the valence edge in r²SCAN. A superlattice of the two, relaxed in r²SCAN, lines them up. An alloy's conduction edge is the centre of its lowest unfolded valley. Its valence edge comes from the centre of its cell's three top levels, split again by the standard three-band formula, with its parents' calculated splitting under this strain and the cell's own strength of spin–orbit coupling.", "check_against_measurements": {"summary": "Against 14 measured junctions between families, the barrier for holes missed by 0.38 eV on average and by up to 0.75. Ten have germanium or its tin alloy as one side, six of them from one laboratory, and all ten steps came out too large in size. Only two join a III–V to a II–VI, and both came out about 0.2 eV too small. The other two, with silicon and copper chloride, came out 0.6 eV too small, and silicon-rich layers were left out of these rules after that was seen. Ten were measured on (001), where the offset depends on the interface's make-up, and all were calculated on (110). Barriers for electrons missed by 0.34 on average, their changes were no better than predicting none, and the gaps weren't scored.", "properties": {"barrier for holes": {"bar": "missed, with values 0.38 eV off on average against a bar of 0.34, though its error in a change is 0.17 where predicting no change has 0.49", "least_change_taken_as_resolved": "0.65 eV"}}, "failed": {"barrier for electrons": "an error in a change of 0.34 eV, against a bar of 0.17 and 0.33 for predicting no change"}}, "limits": "The atoms are at rest and the interfaces abrupt. Each layer is taken as coherent and uniform, whether or not it could be grown so. This method's gaps are mostly too small, by up to about 0.3 eV in cubic III–V compounds, 0.5 in cubic II–VI ones and 0.9 in ZnO, so it can close a narrow gap that is really open. Real interfaces between families mix and dope each other, which is left out. Against the centre of the top levels in cells of 256 atoms, in r²SCAN without spin–orbit coupling, an alloy's valence edge was mostly within 0.04 eV, but up to 0.12 too low in alloys of very unlike anions, whose highest, partly localised level lay up to 0.18 above it. The small cell also mixes the valleys, so the conduction edge can lie 0.3 eV above the cell's lowest level, and is then uncertain by about 0.1.", "definition": "A barrier is the step in energy that a carrier meets in passing from the first layer into the second, as the mean of the superlattice's two interfaces. For electrons it is the second layer's conduction edge less the first's, and for holes the first layer's valence edge less the second's.", "barriers_eV": {"HSE06": {"electrons": -0.301, "holes": 1.989}, "HSE06 with spin–orbit coupling": {"electrons": -0.301, "holes": 2.066}}, "alignment_as_calculated": "of type II, with electrons in the second layer and holes in the first, whose edges lie 0.42 eV apart (within the method's error of touching), though its smaller barrier is near enough to zero for the method's error to change the type", "first_layer": {"material": "Si0.03125Ge0.96875", "cell": "one special quasirandom structure of 32 atoms", "unstrained_a_by_Vegards_law_A": 5.643, "mean_strain_in_plane_percent": 0.14, "strain_along_growth_axis_percent": -0.04, "mean_tensile_stress_in_plane_GPa": 0.2, "mean_bond_lengths_A": {"Ge–Ge": 2.448, "Si–Ge": 2.409}, "band_gap_eV": {"HSE06": 0.808, "HSE06 with spin–orbit coupling": 0.72}, "HSE06_valleys_above_conduction_edge_eV": {"L": [0.0, 0.0, 0.02, 0.02], "Γ": [0.15], "Δ": [0.23, 0.23, 0.23], "X": [0.4, 0.4, 0.39]}, "splitting_of_top_two_valence_bands_from_its_parents_under_this_strain_eV": 0.011, "small_cells_own_highest_level_above_the_valence_edge_eV": 0.0, "structure_before_relaxing": {"cell_A": [[7.992, 0.0, 0.0], [0.0, 11.302, 0.0], [0.0, 0.0, 7.974]], "symbols": ["Si", "Ge", "Ge", "Ge", "Ge", "Ge", "Ge", "Ge", "Ge", "Ge", "Ge", "Ge", "Ge", "Ge", "Ge", "Ge", "Ge", "Ge", "Ge", "Ge", "Ge", "Ge", "Ge", "Ge", "Ge", "Ge", "Ge", "Ge", "Ge", "Ge", "Ge", "Ge"], "positions_A": [[0.0, 0.0, 0.997], [0.0, 1.413, 2.99], [1.998, 2.826, 2.99], [1.998, 4.238, 0.997], [0.0, 0.0, 4.984], [0.0, 1.413, 6.977], [1.998, 2.826, 6.977], [1.998, 4.238, 4.984], [0.0, 5.651, 0.997], [0.0, 7.064, 2.99], [1.998, 8.476, 2.99], [1.998, 9.889, 0.997], [0.0, 5.651, 4.984], [0.0, 7.064, 6.977], [1.998, 8.476, 6.977], [1.998, 9.889, 4.984], [3.996, 0.0, 0.997], [3.996, 1.413, 2.99], [5.994, 2.826, 2.99], [5.994, 4.238, 0.997], [3.996, 0.0, 4.984], [3.996, 1.413, 6.977], [5.994, 2.826, 6.977], [5.994, 4.238, 4.984], [3.996, 5.651, 0.997], [3.996, 7.064, 2.99], [5.994, 8.476, 2.99], [5.994, 9.889, 0.997], [3.996, 5.651, 4.984], [3.996, 7.064, 6.977], [5.994, 8.476, 6.977], [5.994, 9.889, 4.984]]}, "structure_after_relaxing": {"cell_A": [[7.992, 0.0, 0.0], [0.0, 11.302, 0.0], [0.0, 0.0, 7.977]], "symbols": ["Si", "Ge", "Ge", "Ge", "Ge", "Ge", "Ge", "Ge", "Ge", "Ge", "Ge", "Ge", "Ge", "Ge", "Ge", "Ge", "Ge", "Ge", "Ge", "Ge", "Ge", "Ge", "Ge", "Ge", "Ge", "Ge", "Ge", "Ge", "Ge", "Ge", "Ge", "Ge"], "positions_A": [[-0.0, -0.001, 0.997], [-0.0, 1.39, 2.964], [1.993, 2.818, 2.987], [1.998, 4.239, 0.997], [0.0, -0.001, 4.986], [-0.0, 1.39, 7.008], [1.993, 2.818, 6.984], [1.993, 4.232, 4.986], [0.0, 5.65, 0.997], [-0.0, 7.065, 2.992], [1.993, 8.483, 2.987], [1.97, 9.913, 0.997], [-0.0, 5.65, 4.986], [0.0, 7.065, 6.98], [1.993, 8.483, 6.985], [1.997, 9.89, 4.986], [3.996, -0.001, 0.997], [3.996, 1.414, 2.991], [5.999, 2.818, 2.987], [5.994, 4.239, 0.997], [3.996, -0.0, 4.986], [3.996, 1.414, 6.981], [5.999, 2.818, 6.984], [5.999, 4.232, 4.986], [3.996, 5.651, 0.997], [3.996, 7.071, 2.988], [5.998, 8.483, 2.987], [6.021, 9.913, 0.997], [3.996, 5.65, 4.986], [3.996, 7.071, 6.984], [5.998, 8.483, 6.985], [5.994, 9.89, 4.986]]}}, "second_layer": {"material": "Zn0.3125Cd0.625Mg0.0625S", "cell": "one special quasirandom structure of 32 atoms", "unstrained_a_by_Vegards_law_A": 5.696, "mean_strain_in_plane_percent": -0.79, "strain_along_growth_axis_percent": 0.73, "mean_tensile_stress_in_plane_GPa": -0.6, "mean_bond_lengths_A": {"Cd–S": 2.524, "Mg–S": 2.438, "Zn–S": 2.345}, "band_gap_eV": {"HSE06": 2.496, "HSE06 with spin–orbit coupling": 2.485}, "HSE06_valleys_above_conduction_edge_eV": {"Γ": [0.0], "L": [1.77, 1.76, 1.67, 1.67], "X": [1.9, 1.9, 1.82], "Δ": [2.02, 2.02, 1.95]}, "splitting_of_top_two_valence_bands_from_its_parents_under_this_strain_eV": 0.028, "small_cells_own_highest_level_above_the_valence_edge_eV": 0.017, "structure_before_relaxing": {"cell_A": [[7.992, 0.0, 0.0], [0.0, 11.302, 0.0], [0.0, 0.0, 8.094]], "symbols": ["Zn", "S", "Cd", "S", "Cd", "S", "Cd", "S", "Cd", "S", "Zn", "S", "Cd", "S", "Cd", "S", "Mg", "S", "Cd", "S", "Zn", "S", "Cd", "S", "Zn", "S", "Zn", "S", "Cd", "S", "Cd", "S"], "positions_A": [[0.0, 0.0, 1.012], [0.0, 1.413, 3.035], [1.998, 2.826, 3.035], [1.998, 4.238, 1.012], [0.0, 0.0, 5.059], [0.0, 1.413, 7.082], [1.998, 2.826, 7.082], [1.998, 4.238, 5.059], [0.0, 5.651, 1.012], [0.0, 7.064, 3.035], [1.998, 8.476, 3.035], [1.998, 9.889, 1.012], [0.0, 5.651, 5.059], [0.0, 7.064, 7.082], [1.998, 8.476, 7.082], [1.998, 9.889, 5.059], [3.996, 0.0, 1.012], [3.996, 1.413, 3.035], [5.994, 2.826, 3.035], [5.994, 4.238, 1.012], [3.996, 0.0, 5.059], [3.996, 1.413, 7.082], [5.994, 2.826, 7.082], [5.994, 4.238, 5.059], [3.996, 5.651, 1.012], [3.996, 7.064, 3.035], [5.994, 8.476, 3.035], [5.994, 9.889, 1.012], [3.996, 5.651, 5.059], [3.996, 7.064, 7.082], [5.994, 8.476, 7.082], [5.994, 9.889, 5.059]]}, "structure_after_relaxing": {"cell_A": [[7.992, 0.0, 0.0], [0.0, 11.302, 0.0], [0.0, 0.0, 8.114]], "symbols": ["Zn", "S", "Cd", "S", "Cd", "S", "Cd", "S", "Cd", "S", "Zn", "S", "Cd", "S", "Cd", "S", "Mg", "S", "Cd", "S", "Zn", "S", "Cd", "S", "Zn", "S", "Zn", "S", "Cd", "S", "Cd", "S"], "positions_A": [[-0.0, -0.067, 1.065], [0.0, 1.324, 2.925], [2.034, 2.793, 3.018], [2.123, 4.336, 1.028], [-0.0, -0.062, 5.045], [0.0, 1.246, 7.235], [2.034, 2.766, 7.143], [2.0, 4.218, 5.079], [0.0, 5.72, 1.071], [0.0, 7.313, 3.044], [2.024, 8.533, 3.003], [1.941, 9.933, 1.133], [0.0, 5.735, 5.01], [-0.0, 7.112, 7.097], [2.034, 8.565, 7.129], [2.118, 9.842, 4.947], [3.996, -0.066, 1.044], [3.996, 1.232, 3.096], [5.958, 2.793, 3.018], [5.868, 4.336, 1.028], [3.996, -0.079, 5.019], [3.996, 1.153, 7.028], [5.957, 2.766, 7.143], [5.991, 4.218, 5.079], [3.996, 5.732, 1.056], [3.996, 7.201, 2.904], [5.968, 8.533, 3.003], [6.051, 9.933, 1.133], [3.996, 5.764, 5.011], [3.996, 6.997, 7.221], [5.958, 8.565, 7.129], [5.874, 9.842, 4.947]]}}, "superlattice_before_relaxing": {"cell_A": [[7.992, 0.0, 0.0], [0.0, 11.302, 0.0], [0.0, 0.0, 32.183]], "symbols": ["Si", "Ge", "Ge", "Ge", "Ge", "Ge", "Ge", "Ge", "Ge", "Ge", "Ge", "Ge", "Ge", "Ge", "Ge", "Ge", "Ge", "Ge", "Ge", "Ge", "Ge", "Ge", "Ge", "Ge", "Ge", "Ge", "Ge", "Ge", "Ge", "Ge", "Ge", "Ge", "Si", "Ge", "Ge", "Ge", "Ge", "Ge", "Ge", "Ge", "Ge", "Ge", "Ge", "Ge", "Ge", "Ge", "Ge", "Ge", "Ge", "Ge", "Ge", "Ge", "Ge", "Ge", "Ge", "Ge", "Ge", "Ge", "Ge", "Ge", "Ge", "Ge", "Ge", "Ge", "Zn", "S", "Cd", "S", "Cd", "S", "Cd", "S", "Cd", "S", "Zn", "S", "Cd", "S", "Cd", "S", "Mg", "S", "Cd", "S", "Zn", "S", "Cd", "S", "Zn", "S", "Zn", "S", "Cd", "S", "Cd", "S", "Zn", "S", "Cd", "S", "Cd", "S", "Cd", "S", "Cd", "S", "Zn", "S", "Cd", "S", "Cd", "S", "Mg", "S", "Cd", "S", "Zn", "S", "Cd", "S", "Zn", "S", "Zn", "S", "Cd", "S", "Cd", "S"], "positions_A": [[7.992, 11.301, 0.997], [-0.0, 1.39, 2.964], [1.993, 2.818, 2.987], [1.998, 4.239, 0.997], [0.0, 11.301, 4.986], [7.992, 1.39, 7.008], [1.993, 2.818, 6.984], [1.993, 4.232, 4.986], [0.0, 5.65, 0.997], [7.992, 7.065, 2.992], [1.993, 8.483, 2.987], [1.97, 9.913, 0.997], [7.992, 5.65, 4.986], [0.0, 7.065, 6.98], [1.993, 8.483, 6.985], [1.997, 9.89, 4.986], [3.996, 11.301, 0.997], [3.996, 1.414, 2.991], [5.999, 2.818, 2.987], [5.994, 4.239, 0.997], [3.996, 11.302, 4.986], [3.996, 1.414, 6.981], [5.999, 2.818, 6.984], [5.999, 4.232, 4.986], [3.996, 5.651, 0.997], [3.996, 7.071, 2.988], [5.998, 8.483, 2.987], [6.021, 9.913, 0.997], [3.996, 5.65, 4.986], [3.996, 7.071, 6.984], [5.998, 8.483, 6.985], [5.994, 9.89, 4.986], [7.992, 11.301, 8.975], [-0.0, 1.39, 10.941], [1.993, 2.818, 10.965], [1.998, 4.239, 8.975], [0.0, 11.301, 12.963], [7.992, 1.39, 14.985], [1.993, 2.818, 14.962], [1.993, 4.232, 12.963], [0.0, 5.65, 8.975], [7.992, 7.065, 10.969], [1.993, 8.483, 10.965], [1.97, 9.913, 8.975], [7.992, 5.65, 12.963], [0.0, 7.065, 14.957], [1.993, 8.483, 14.962], [1.997, 9.89, 12.963], [3.996, 11.301, 8.975], [3.996, 1.414, 10.968], [5.999, 2.818, 10.965], [5.994, 4.239, 8.975], [3.996, 11.302, 12.963], [3.996, 1.414, 14.958], [5.999, 2.818, 14.962], [5.999, 4.232, 12.963], [3.996, 5.651, 8.975], [3.996, 7.071, 10.965], [5.998, 8.483, 10.965], [6.021, 9.913, 8.975], [3.996, 5.65, 12.963], [3.996, 7.071, 14.961], [5.998, 8.483, 14.962], [5.994, 9.89, 12.963], [7.992, 11.235, 17.02], [0.0, 1.324, 18.88], [2.034, 2.793, 18.973], [2.123, 4.336, 16.982], [0.0, 11.24, 20.999], [0.0, 1.246, 23.19], [2.034, 2.766, 23.097], [2.0, 4.218, 21.034], [0.0, 5.72, 17.025], [0.0, 7.313, 18.998], [2.024, 8.533, 18.957], [1.941, 9.933, 17.088], [0.0, 5.735, 20.965], [0.0, 7.112, 23.052], [2.034, 8.565, 23.084], [2.118, 9.842, 20.902], [3.996, 11.236, 16.998], [3.996, 1.232, 19.051], [5.958, 2.793, 18.973], [5.868, 4.336, 16.982], [3.996, 11.223, 20.974], [3.996, 1.153, 22.983], [5.957, 2.766, 23.097], [5.991, 4.218, 21.034], [3.996, 5.732, 17.011], [3.996, 7.201, 18.859], [5.968, 8.533, 18.957], [6.051, 9.933, 17.088], [3.996, 5.764, 20.966], [3.996, 6.997, 23.175], [5.958, 8.565, 23.084], [5.874, 9.842, 20.902], [7.992, 11.235, 25.134], [0.0, 1.324, 26.994], [2.034, 2.793, 27.088], [2.123, 4.336, 25.097], [0.0, 11.24, 29.114], [0.0, 1.246, 31.304], [2.034, 2.766, 31.212], [2.0, 4.218, 29.148], [0.0, 5.72, 25.14], [0.0, 7.313, 27.113], [2.024, 8.533, 27.072], [1.941, 9.933, 25.202], [0.0, 5.735, 29.08], [0.0, 7.112, 31.166], [2.034, 8.565, 31.198], [2.118, 9.842, 29.016], [3.996, 11.236, 25.113], [3.996, 1.232, 27.165], [5.958, 2.793, 27.088], [5.868, 4.336, 25.097], [3.996, 11.223, 29.088], [3.996, 1.153, 31.097], [5.957, 2.766, 31.212], [5.991, 4.218, 29.148], [3.996, 5.732, 25.125], [3.996, 7.201, 26.973], [5.968, 8.533, 27.072], [6.051, 9.933, 25.202], [3.996, 5.764, 29.08], [3.996, 6.997, 31.29], [5.958, 8.565, 31.198], [5.874, 9.842, 29.016]]}, "superlattice_after_relaxing": {"cell_A": [[7.992, 0.0, 0.0], [0.0, 11.302, 0.0], [0.0, 0.0, 32.183]], "symbols": ["Si", "Ge", "Ge", "Ge", "Ge", "Ge", "Ge", "Ge", "Ge", "Ge", "Ge", "Ge", "Ge", "Ge", "Ge", "Ge", "Ge", "Ge", "Ge", "Ge", "Ge", "Ge", "Ge", "Ge", "Ge", "Ge", "Ge", "Ge", "Ge", "Ge", "Ge", "Ge", "Si", "Ge", "Ge", "Ge", "Ge", "Ge", "Ge", "Ge", "Ge", "Ge", "Ge", "Ge", "Ge", "Ge", "Ge", "Ge", "Ge", "Ge", "Ge", "Ge", "Ge", "Ge", "Ge", "Ge", "Ge", "Ge", "Ge", "Ge", "Ge", "Ge", "Ge", "Ge", "Zn", "S", "Cd", "S", "Cd", "S", "Cd", "S", "Cd", "S", "Zn", "S", "Cd", "S", "Cd", "S", "Mg", "S", "Cd", "S", "Zn", "S", "Cd", "S", "Zn", "S", "Zn", "S", "Cd", "S", "Cd", "S", "Zn", "S", "Cd", "S", "Cd", "S", "Cd", "S", "Cd", "S", "Zn", "S", "Cd", "S", "Cd", "S", "Mg", "S", "Cd", "S", "Zn", "S", "Cd", "S", "Zn", "S", "Zn", "S", "Cd", "S", "Cd", "S"], "positions_A": [[7.992, 11.46, 1.057], [0.0, 1.651, 2.961], [1.989, 3.074, 3.063], [2.006, 4.373, 1.02], [0.0, 11.544, 4.986], [7.992, 1.632, 7.017], [1.994, 3.06, 7.04], [1.995, 4.477, 5.052], [0.0, 5.753, 1.093], [7.992, 7.314, 2.995], [1.99, 8.734, 3.057], [1.949, 10.088, 1.043], [7.992, 5.89, 4.991], [0.0, 7.316, 6.979], [1.994, 8.729, 7.042], [1.996, 10.133, 5.047], [3.996, 11.412, 1.059], [3.996, 1.686, 2.965], [6.003, 3.074, 3.063], [5.986, 4.373, 1.02], [3.996, 11.541, 4.965], [3.996, 1.654, 6.976], [5.998, 3.06, 7.04], [5.997, 4.477, 5.052], [3.996, 5.766, 1.107], [3.996, 7.337, 2.997], [6.002, 8.734, 3.057], [6.043, 10.088, 1.043], [3.996, 5.894, 4.996], [3.996, 7.319, 6.997], [5.997, 8.729, 7.042], [5.996, 10.133, 5.047], [7.992, 11.545, 8.988], [-0.0, 1.63, 10.951], [1.991, 3.059, 11.01], [1.997, 4.487, 9.023], [-0.0, 11.575, 12.991], [7.992, 1.53, 15.093], [2.022, 2.929, 14.923], [1.995, 4.48, 13.01], [-0.0, 5.899, 8.966], [7.992, 7.308, 10.955], [1.992, 8.728, 11.026], [1.97, 10.159, 9.03], [7.992, 5.892, 12.931], [-0.0, 7.238, 14.937], [2.012, 8.596, 14.902], [2.009, 10.173, 13.017], [3.996, 11.545, 8.979], [3.996, 1.663, 10.966], [6.001, 3.059, 11.01], [5.995, 4.487, 9.023], [3.996, 11.596, 12.983], [3.996, 1.501, 15.103], [5.97, 2.929, 14.923], [5.997, 4.48, 13.01], [3.996, 5.899, 8.988], [3.996, 7.318, 10.978], [5.999, 8.728, 11.026], [6.022, 10.159, 9.03], [3.996, 5.899, 12.968], [3.996, 7.168, 15.052], [5.98, 8.596, 14.902], [5.982, 10.173, 13.017], [7.991, 11.184, 16.878], [-0.0, 1.061, 18.892], [2.029, 2.536, 18.882], [2.112, 4.167, 16.929], [-0.0, 10.997, 21.014], [-0.0, 1.013, 23.183], [2.036, 2.528, 23.027], [2.004, 3.966, 20.951], [-0.0, 5.66, 16.914], [-0.0, 7.089, 19.032], [2.015, 8.292, 18.913], [1.918, 9.718, 16.985], [-0.0, 5.477, 20.971], [-0.0, 6.852, 23.054], [2.027, 8.313, 23.031], [2.117, 9.607, 20.855], [3.996, 11.055, 17.042], [3.996, 0.989, 19.107], [5.962, 2.536, 18.882], [5.879, 4.167, 16.929], [3.996, 10.976, 21.013], [3.996, 0.91, 22.999], [5.956, 2.528, 23.027], [5.987, 3.966, 20.951], [3.996, 5.643, 16.907], [3.996, 6.981, 18.869], [5.976, 8.292, 18.913], [6.073, 9.718, 16.985], [3.996, 5.519, 20.952], [3.996, 6.755, 23.147], [5.965, 8.313, 23.031], [5.874, 9.607, 20.855], [7.992, 10.987, 25.117], [0.0, 1.057, 26.989], [2.034, 2.531, 27.016], [2.124, 4.084, 25.036], [0.0, 10.942, 29.096], [0.0, 1.13, 31.248], [2.064, 2.731, 31.253], [1.999, 3.988, 29.047], [0.0, 5.467, 25.152], [0.0, 7.063, 27.123], [2.023, 8.282, 27.017], [1.941, 9.683, 25.151], [0.0, 5.49, 29.109], [0.0, 6.875, 31.241], [2.014, 8.475, 31.267], [2.118, 9.568, 28.963], [3.996, 10.986, 25.118], [3.996, 0.972, 27.173], [5.958, 2.531, 27.016], [5.868, 4.084, 25.036], [3.996, 10.934, 29.088], [3.996, 1.027, 31.051], [5.928, 2.73, 31.253], [5.993, 3.988, 29.047], [3.996, 5.479, 25.087], [3.996, 6.955, 26.926], [5.969, 8.282, 27.017], [6.051, 9.683, 25.151], [3.996, 5.512, 29.028], [3.996, 6.847, 31.226], [5.978, 8.475, 31.267], [5.875, 9.568, 28.963]]}, "run_times": ["r²SCAN+rVV10 relaxation of a strained layer in VASP, 2 runs (32 atoms): 1,737 to 2,545 s each on 16 vCPUs (AMD EPYC).", "r²SCAN and HSE06 levels of a strained layer in VASP, 2 runs (32 atoms): 1,294 to 3,695 s each on 16 vCPUs (AMD EPYC).", "r²SCAN levels of a strained layer, without and with spin–orbit coupling, in VASP, 2 runs (32 atoms): 707 to 859 s each on 16 vCPUs (AMD EPYC, Intel Xeon).", "r²SCAN relaxation of the superlattice in VASP (128 atoms): 5,295 s on 60 vCPUs (Intel Xeon)."]}